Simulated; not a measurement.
{"formula": "NiRh4CuIn2", "space_group": "P4/mmm", "property": "magnetic moments under pressure", "method": {"name": "r²SCAN, from cells of slightly less and more volume with the shape and atoms relaxed, at 0 K", "program": "dft", "known_error": "In our tests of r²SCAN on three strongly magnetic metals, the net moment's fall with pressure was within 12% of the measured one in two of them, but three times too small in YFe₂, and in 29 crystals whose d ln m/d ln V was 1 or more, another meta-GGA found no magnetic order in half, and typically differed by a factor of two in the rest."}, "notes": ["The remaining notes are on the crystal's structure and ground state.", "r²SCAN can give a metal moments that are too large, or that the real one lacks, and can choose the wrong order."], "values": {"log_moment_slope_with_log_volume": 0.94, "hydrostatic_bulk_modulus_GPa": 189}, "structure": {"cell": {"a": 4.346, "c": 6.181}, "sites": [["Ni", "1a", 0, 0, 0], ["Rh", "4i", 0, 0.5, 0.247], ["Cu", "1d", 0.5, 0.5, 0.5], ["In", "1b", 0, 0, 0.5], ["In", "1c", 0.5, 0.5, 0]], "relaxed_in": "r²SCAN", "starting_structure": "a calculated one from the Open Quantum Materials Database"}, "ground_state": {"method": "r²SCAN", "program": "dft", "energy_above_hull_meV_per_atom": 58, "magnetic_order": "ferromagnetic"}, "notes_on_the_results": {"notes": ["With 2% less and more volume (steps of 0.02 in ln V), and the shape and atoms relaxed, in the same magnetic order, the pressure changes by +3.96 and −3.58 GPa, which is a bulk modulus of 189 GPa. Each 1% of volume changes a by 0.33% and c by 0.34%.", "The integral of the spin density's size, which is 0.39 μB per atom, changes by −1.90% when squeezed and by +1.86% when stretched, so d ln m/d ln V is 0.94. The net moment changes by −0.036 and +0.034 μB per formula unit."]}, "run_times": {"this_property": ["r²SCAN relaxation in a fixed cell, 7 runs (8 atoms, 720 k-points, spin-polarised): from 9 s (1 step) to 22 s (2 steps) on 16 vCPUs, summing to 1.7 min."]}}